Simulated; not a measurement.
{"formula": "Li2SnF6", "space_group": "P-31m", "property": "band gap", "method": {"name": "HSE06, without phonons or spin–orbit coupling, but for the values that name the coupling", "program": "dft"}, "notes": ["The change that spin–orbit coupling makes to the gap is from HSE06 made self-consistent with it."], "caution": "The crystal's structure or ground state is in some doubt; see the notes after the results.", "values": {"band_gap_eV": 7.83, "gap_type": "indirect, but nearly direct", "valence_top_at": "M", "conduction_bottom_at": "Γ", "least_direct_gap_eV": 7.85, "least_direct_gap_at": "Γ", "band_gap_with_spin_orbit_eV": 7.84, "least_direct_gap_with_spin_orbit_eV": 7.85}, "structure": {"cell": {"a": 4.924, "c": 4.554}, "sites": [["Li", "2c", "1/3", "2/3", 0], ["Sn", "1b", 0, 0, 0.5], ["F", "6k", 0.3269, 0, 0.2466]], "relaxed_in": "r²SCAN", "starting_structure": "a calculated one from the Materials Project"}, "ground_state": {"method": "r²SCAN", "program": "dft", "energy_above_hull_meV_per_atom": 0, "band_gap_eV": 6.32, "band_gap_with_spin_orbit_eV": 6.33, "magnetic_order": "none"}, "notes_on_the_results": {"notes": ["The remaining notes are on the crystal's structure and ground state.", "Learned potentials relaxed some other structures of this formula and put them higher, and DFT didn't calculate them, so one may still be lower."], "on_the_method": {"known_error": "In our tests on 19 halides to which it gave over 6 eV, HSE06 was 2 eV narrower than the measured gap on average."}}, "run_times": {"this_property": ["HSE06 single point with band energies (9 atoms, 4×4×4 k-mesh, bands at 1 k-point): 8 s on 16 vCPUs (AMD EPYC).", "HSE06 single point (9 atoms, 4×4×4 k-mesh): 4 s on 16 vCPUs (AMD EPYC 9R45).", "HSE06+SOC single point (9 atoms, 4×4×4 k-mesh): 17 s on 16 vCPUs (AMD EPYC).", "Together these used 7.7 vCPU-minutes."]}}